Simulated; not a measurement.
{"material": "amorphous Al₂SiO₅", "defect": "interstitial H", "method": "These results are calculated by density functional theory, in the hybrid HSE06 unless a key names another functional. The film is modelled by 6 periodic cells, with no surface, which were chosen from 8 for a low energy, a wide gap and few dangling bonds. First the learned potential PET-MAD-S 1.6 quenched them from the melt at about 70 K/ps, with springs to keep hot anions from pairing. r²SCAN then aged each by keeping whichever of over 100 local disturbances lowered it, and r²SCAN+rVV10 relaxed it to zero stress. Plain r²SCAN then relaxed its atoms once more. Each site is a random hollow of a cell. The film only relaxes about the defect, and isn't melted or annealed with it, so an impurity that was there during growth may be bonded otherwise. The search can move the defect by a bond or more, and to another place at each charge. Our plane-wave PAW DFT code relaxed each charge at fixed volume and spin, first in r²SCAN (500 eV) from distorted starts and from the neighbouring charges' structures, and then in HSE06 (450 eV) from the best of those, at the k-point (¼, ¼, ¼), with Γ too for the band edges. Spin–orbit coupling and zero-point motion are left out. Charged cells have Kumagai and Oba's correction, and vertical levels that of Gake et al., both in our own code, with the film's dielectric constants from perturbation theory in r²SCAN, at Γ in one to three of its cells.", "known_error": "In our tests, mostly on vacancies, H and main-group guests in oxides and nitrides, a site's thermodynamic level in HSE06 moved by 0.05 eV in VASP at the same structures (root mean square), by 0.2 in a cell four times as large, and by 0.2 with 60% more starts, which moved a mean of six sites by 0.1. Most hardly moved, and a few by 1 eV or more. Those starts moved HSE06's vertical levels by 0.4 eV, and formation energies in both HSE06 and r²SCAN by 0.2, apart from two sites in Si₃N₄. Where we compared them, HSE06's gaps of such cells lay from about 1.5 eV under measured ones (SiO₂ and AlN) to about 1 over (Nb₂O₅), so whether a level near an edge is in a real film's gap isn't settled.", "check_against_measurements": "In HSE06, eleven vertical levels in amorphous oxides were 0.9 eV from measured absorption, photoemission and detrapping energies (root mean square), which misses our bar of 0.6, though an absorption also has the attraction that these leave out. The error in a change was 1.2 eV, against 2.1 for predicting none. HSE06's thermodynamic levels in two silicate glasses failed against redox potentials in melts: under 80% of pairs were in order, and changes were worse than predicting none. A melt compensates each charge and these cells don't, and the errors follow the defect's charge, by about 1 eV for each unit.", "warnings": ["Some of these results are doubtful; see the notes after them."], "definitions": "A level is the Fermi level at which two relaxed charges are equal in energy, whatever barrier lies between them. A vertical level keeps the atoms of its first charge, and has no attraction between electron and hole. Each method's edges are its own highest filled and lowest empty levels of the same cell with nothing added. They can be tail states, and they and the film's own traps can lie on the miscoordinated atoms that a fast quench leaves. U is the level at which a charge gains an electron less that at which it loses one. It is given only at sites where every carrier is on or beside the defect, so its mean needn't be the difference of the mean levels. A carrier counts as spread if under about half of it lies in a sphere of 15 atoms' volume. So small a cell can't hold a shallow, hydrogen-like state. A state with no unpaired electron is spin-restricted. Each method has its own state of each charge, which is the lowest that it found, except that one with a spread carrier has to be 0.7 eV lower to count, and one with a carrier trapped elsewhere 0.5 eV. Charges that weren't tried can be lower, as the film itself can trap further carriers. A bond is any contact within 0.45 Å of the covalent radii's sum that no third atom bridges at over 80°. Formation energies have the Fermi level at the method's own valence edge, and exchange atoms with H₂ molecules. They leave out what the glass itself gained, where undoing the defect shows a gain. An atom's spin or share is that in its Voronoi cell.", "charges_tried": ["+1", "0", "−1"], "site": "2 of 6", "place_angstrom": [0.54, 3.98, 5.72], "the_host_cells_atoms_by_number_of_bonds_in_r2scan": {"Al": {"4": 16, "5": 11, "6": 1}, "O": {"2": 30, "3": 38, "4": 2}, "Si": {"4": 13, "5": 1}}, "structure_before_relaxing_made_from_the_r2scan_host": {"lattice_angstrom": [[11.079, -0.088, 0.298], [-0.092, 10.997, 0.283], [0.301, 0.283, 11.0]], "positions_angstrom": {"Al1": [8.32, 9.48, 2.45], "Al2": [10.05, 2.22, 4.57], "Al3": [3.9, 4.94, 5.6], "Al4": [10.62, 6.99, 7.63], "Al5": [1.14, 9.15, 8.44], "Al6": [11.02, 3.93, 8.86], "Al7": [6.73, 7.76, 1.26], "Al8": [3.5, 9.99, 9.4], "Al9": [7.45, 3.25, 11.13], "Al10": [9.58, 10.1, 8.43], "Al11": [2.56, 9.08, 6.22], "Al12": [9.04, 7.84, 9.87], "Al13": [9.25, 2.22, 7.67], "Al14": [9.83, 6.77, 1.88], "Al15": [8.51, 3.86, 2.86], "Al16": [9.54, 1.32, 1.43], "Al17": [9.08, 5.54, 4.96], "Al18": [2.67, 10.23, 3.21], "Al19": [0.98, 4.23, 3.86], "Al20": [1.66, 1.98, 1.41], "Al21": [7.14, 1.62, 5.82], "Al22": [6.53, 9.28, 9.59], "Al23": [8.64, 0.31, 10.36], "Al24": [6.57, 4.61, 5.22], "Al25": [4.54, 7.04, 9.1], "Al26": [0.09, 7.11, 4.33], "Al27": [6.05, 2.32, 2.96], "Al28": [8.04, 5.15, 8.1], "O29": [1.95, 9.27, 10.18], "O30": [0.46, 5.68, 8.0], "O31": [9.19, 2.15, 3.0], "O32": [6.58, 2.79, 4.61], "O33": [3.12, 4.11, 4.31], "O34": [7.68, 5.02, 3.88], "O35": [10.85, 0.31, 4.79], "O36": [7.87, 5.13, 6.3], "O37": [8.77, 2.04, 11.02], "O38": [8.8, 9.84, 4.04], "O39": [9.01, 0.75, 8.56], "O40": [4.33, 9.93, 3.52], "O41": [2.69, 5.3, 6.7], "O42": [7.09, 3.27, 1.89], "O43": [9.29, 3.86, 8.23], "O44": [2.78, 7.23, 0.8], "O45": [4.39, 2.6, 2.6], "O46": [6.68, 2.18, 7.42], "O47": [2.12, 1.47, 8.75], "O48": [9.19, 9.67, 6.52], "O49": [2.08, 0.93, 2.95], "O50": [10.76, 4.17, 10.54], "O51": [5.41, 6.93, 7.6], "O52": [6.47, 0.67, 2.85], "O53": [2.1, 10.29, 4.94], "O54": [2.97, 2.56, 10.99], "O55": [4.42, 0.45, 9.49], "O56": [5.19, 3.97, 6.36], "O57": [4.92, 6.14, 10.51], "O58": [1.19, 8.13, 6.9], "O59": [0.13, 1.49, 0.96], "O60": [1.9, 1.23, 6.1], "O61": [2.02, 9.55, 1.78], "O62": [4.74, 0.02, 0.97], "O63": [0.26, 10.78, 8.01], "O64": [2.81, 6.72, 8.91], "O65": [0.75, 2.51, 4.41], "O66": [9.88, 6.75, 10.98], "O67": [11.14, 8.75, 4.73], "O68": [10.19, 6.49, 6.04], "O69": [4.82, 8.81, 9.49], "O70": [8.16, 4.76, 10.61], "O71": [8.91, 10.67, 1.36], "O72": [9.78, 6.63, 3.64], "O73": [10.52, 8.4, 8.78], "O74": [4.28, 3.05, 8.61], "O75": [5.27, 7.12, 1.75], "O76": [6.09, 2.35, 10.58], "O77": [10.08, 4.07, 4.4], "O78": [3.99, 8.23, 5.79], "O79": [9.46, 4.86, 1.74], "O80": [6.57, 9.38, 2.09], "O81": [3.86, 5.07, 1.9], "O82": [1.8, 3.55, 2.3], "O83": [0.22, 7.73, 1.23], "O84": [6.73, 8.28, 5.76], "O85": [7.4, 9.39, 8.09], "O86": [1.94, 4.03, 8.9], "O87": [8.38, 7.82, 1.85], "O88": [5.28, 6.05, 5.12], "O89": [7.28, 7.98, 10.51], "O90": [6.83, 10.92, 5.97], "O91": [6.76, 10.86, 10.44], "O92": [8.91, 6.65, 8.48], "O93": [9.09, 9.67, 10.1], "O94": [6.51, 4.49, 8.61], "O95": [1.26, 5.91, 4.01], "O96": [2.74, 9.84, 7.84], "O97": [8.93, 1.95, 5.95], "O98": [11.11, 2.34, 7.89], "Si99": [5.34, 7.43, 6.08], "Si100": [1.15, 1.21, 7.51], "Si101": [1.43, 0.9, 4.54], "Si102": [9.64, 5.13, 11.1], "Si103": [5.55, 0.85, 10.54], "Si104": [7.43, 9.55, 6.48], "Si105": [10.03, 9.82, 5.03], "Si106": [1.62, 8.35, 0.8], "Si107": [2.1, 5.53, 8.14], "Si108": [5.66, 3.39, 7.85], "Si109": [2.92, 2.74, 9.41], "Si110": [3.39, 3.83, 2.73], "Si111": [5.46, 10.49, 2.56], "Si112": [4.12, 6.33, 0.95], "H113": [0.54, 3.98, 5.72]}}, "gap_in_hse06_ev": 5.74, "gap_in_r2scan_ev": 4.62, "levels": [{"charges": "+1/0", "above_valence_edge_in_hse06_ev": 4.25, "below_conduction_edge_in_hse06_ev": 1.49, "above_valence_edge_in_r2scan_ev": 3.46, "notes_on_hse06": ["Here a carrier lies mainly on the film's atoms beyond the defect's first neighbours at charge 0, in a trap that the film has anyway or that the defect made."]}, {"charges": "0/−1", "above_valence_edge_in_hse06_ev": 3.02, "below_conduction_edge_in_hse06_ev": 2.72, "above_valence_edge_in_r2scan_ev": 2.11, "notes_on_hse06": ["Here a carrier lies mainly on the film's atoms beyond the defect's first neighbours at charge 0, in a trap that the film has anyway or that the defect made."]}, {"charges": "+1/−1", "above_valence_edge_in_hse06_ev": 3.64, "below_conduction_edge_in_hse06_ev": 2.11, "above_valence_edge_in_r2scan_ev": 2.78}], "states_in_hse06": [{"charge": "+1", "unpaired_electrons": 0, "carriers": "on or beside the defect", "lowest_of_the_charges_tried_at_fermi_levels": "below 3.64 eV", "formation_energy_in_hse06_ev": -2.89, "formation_energy_in_r2scan_ev": -2.1, "correction_included_in_hse06_ev": 0.3, "bonds_of_the_added_H": "O at 0.96 Å", "unpaired_electrons_tried_in_either_method": [0], "starts": {"HSE06": 1, "r²SCAN": 20}, "largest_force_ev_per_angstrom": 0.03, "relaxed_positions_of_atoms_that_moved_over_0.15_angstrom": {"Al7": [6.97, 7.67, 1.42], "Al8": [3.59, 9.98, 9.15], "Al11": [2.53, 8.91, 5.95], "Al14": [10.2, 6.68, 1.88], "Al15": [8.34, 3.89, 2.86], "Al17": [9.12, 5.3, 5.32], "Al19": [0.74, 4.29, 3.65], "Al26": [0.34, 7.3, 4.41], "Al27": [5.9, 2.38, 3.02], "Al28": [8.01, 5.1, 8.33], "O29": [2.07, 9.32, 10.0], "O33": [2.68, 4.69, 4.18], "O34": [7.85, 5.09, 4.05], "O36": [7.82, 5.04, 6.49], "O38": [8.59, 10.17, 4.11], "O40": [4.23, 9.73, 3.37], "O44": [3.19, 7.68, 0.77], "O45": [4.31, 3.05, 2.93], "O51": [5.47, 6.78, 7.59], "O52": [6.17, 0.7, 2.89], "O53": [1.99, 10.29, 4.82], "O57": [5.04, 6.26, 10.49], "O58": [1.08, 8.12, 6.78], "O61": [1.86, 9.73, 1.64], "O62": [4.76, -0.15, 0.88], "O65": [0.75, 2.51, 4.23], "O67": [10.7, 8.74, 4.4], "O69": [4.93, 8.8, 9.32], "O72": [11.19, 5.98, 3.44], "O75": [5.56, 6.85, 1.83], "O77": [10.17, 4.03, 4.75], "O78": [4.16, 8.31, 5.88], "O81": [3.54, 5.33, 1.75], "O82": [1.7, 3.64, 2.19], "O83": [0.48, 7.64, 0.96], "O84": [6.85, 8.22, 5.85], "O85": [7.57, 9.34, 8.19], "O87": [8.66, 7.75, 2.17], "O89": [7.43, 8.02, 10.65], "O90": [6.77, 10.89, 6.12], "O93": [9.22, 9.7, 10.18], "O95": [2.06, 7.68, 4.49], "O96": [2.73, 9.78, 7.62], "Si105": [9.88, 9.94, 5.0], "Si106": [1.78, 8.5, 0.63], "Si110": [3.2, 4.14, 2.69], "Si112": [4.28, 6.49, 0.92], "H113": [2.73, 7.3, 3.92]}}, {"charge": "0", "unpaired_electrons": 1, "carriers": "some trapped elsewhere in the film", "formation_energy_in_hse06_ev": 1.36, "formation_energy_in_r2scan_ev": 1.36, "bonds_of_the_added_H": "O at 0.96 Å", "atoms_with_most_spin": [{"atom": "Al19", "spin": 0.52, "from_the_added_atom_angstrom": 3.5, "bonds": "O at 1.77, O at 1.88, O at 1.93, O at 2.21 Å"}], "unpaired_electrons_tried_in_either_method": [1], "starts": {"HSE06": 2, "r²SCAN": 26}, "largest_force_ev_per_angstrom": 0.024, "relaxed_positions_of_atoms_that_moved_over_0.15_angstrom": {"Al8": [3.52, 9.99, 9.23], "Al11": [2.49, 8.89, 6.01], "Al18": [2.49, 10.13, 3.18], "Al26": [0.24, 7.27, 4.4], "O33": [3.03, 4.47, 4.23], "O38": [8.59, 10.05, 4.11], "O40": [4.16, 9.77, 3.38], "O44": [3.05, 7.59, 0.78], "O45": [4.39, 2.87, 2.67], "O48": [9.11, 9.79, 6.57], "O52": [6.21, 0.65, 2.92], "O61": [1.79, 9.67, 1.69], "O67": [10.84, 8.83, 4.71], "O72": [10.15, 6.49, 3.59], "O75": [5.43, 6.88, 1.82], "O81": [3.49, 5.23, 1.73], "O83": [0.37, 7.58, 1.05], "O87": [8.45, 7.84, 2.01], "O90": [6.71, 10.95, 6.09], "O95": [1.98, 7.72, 4.35], "O96": [2.72, 9.78, 7.69], "Si105": [9.84, 9.95, 5.06], "Si110": [3.3, 4.0, 2.68], "Si111": [5.32, 10.43, 2.54], "H113": [2.66, 7.11, 4.07]}}, {"charge": "−1", "unpaired_electrons": 0, "lowest_of_the_charges_tried_at_fermi_levels": "above 3.64 eV", "formation_energy_in_hse06_ev": 4.38, "formation_energy_in_r2scan_ev": 3.47, "correction_included_in_hse06_ev": 0.21, "bonds_of_the_added_H": "Al at 1.58, Al at 1.91 Å", "unpaired_electrons_tried_in_either_method": [0], "starts": {"HSE06": 1, "r²SCAN": 16}, "largest_force_ev_per_angstrom": 0.022, "relaxed_positions_of_atoms_that_moved_over_0.15_angstrom": {"Al1": [8.22, 9.55, 2.55], "Al8": [3.5, 9.98, 9.23], "Al11": [2.47, 8.83, 5.99], "Al17": [9.22, 5.57, 4.89], "Al18": [2.41, 9.43, 3.39], "Al19": [0.81, 4.1, 3.79], "Al26": [0.33, 7.3, 4.38], "O33": [3.21, 4.33, 4.22], "O38": [8.55, 10.11, 4.12], "O40": [4.14, 9.59, 3.37], "O44": [3.07, 7.58, 0.73], "O45": [4.39, 2.83, 2.48], "O48": [9.11, 9.81, 6.57], "O52": [6.09, 0.61, 2.98], "O61": [1.74, 9.53, 1.79], "O67": [10.75, 8.82, 4.65], "O72": [10.19, 6.5, 3.57], "O75": [5.45, 6.85, 1.81], "O78": [4.12, 8.29, 5.98], "O81": [3.48, 5.23, 1.72], "O83": [0.38, 7.48, 0.97], "O87": [8.45, 7.85, 2.03], "O90": [6.71, 10.96, 6.11], "O95": [2.01, 7.9, 4.32], "Si105": [9.83, 9.98, 5.05], "Si110": [3.32, 3.98, 2.66], "Si111": [5.23, 10.38, 2.57], "H113": [1.14, 5.57, 4.28]}}], "notes_on_the_results": {"warnings": ["HSE06 often shares a hole between two O in silica, as at five of our six sites of Al there, where spin resonance finds it on one."]}}